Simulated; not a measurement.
{"material": "amorphous Zn₄₀In₃₄Sn₂₆ oxide", "family": "amorphous oxide semiconductors", "design": {"base": "In", "second": "Zn", "second_percent": 40, "third": "Sn", "third_percent": 26, "fourth": null, "fourth_percent": 0}, "nominal_atomic_percent": {"In": 13.99, "O": 58.85, "Sn": 10.7, "Zn": 16.46}, "method": "One cell of this glass, which learned potentials quenched from the melt and DFT then relaxed. One cell's values scatter about the glass's. Springs kept the hot anions from pairing. So fast a quench leaves more disorder than a real glass has, and the composition may really crystallise or unmix. VASP then calculated the cells in r²SCAN+rVV10 at one k-point, without spin. A cell counts as relaxed if no force is over 0.15 eV/Å. A learned potential proposes how the ions follow a strain or a field, and directions in which it slides are pinned. That can leave one cell's modulus a fifth too high. The moduli are Voigt's averages, an upper bound. Neighbours are counted within 1.32 times the cation's usual distance to its three nearest anions, and their means are over the cations. The mean bond length averages each kind of bond's median. The formation energy is from the elements' crystals and molecules, whose runs had their own cutoff and k-meshes, with no correction. The electrons' responses are plain r²SCAN's. ε∞ is from our DFT code, by perturbation theory on a 3×3×3 mesh, with the cells as VASP had relaxed them. The ions' part of κ is VASP's, with Born charges from a finite field at one k-point. The spectrum is VASP's, of independent electrons on a 3×3×3 mesh, with the empty bands raised by HSE06's shift. Tauc's line is fitted where α is 30,000 to 200,000 per cm, and no gap is given where it ends well below the cells' lowest transitions. The index is at 633 nm, from our DFT code's ε∞, with that spectrum's dispersion.", "check_against_measurements": {"summary": "Against measurements on dense films and bulk glasses of oxides and oxynitrides, this method's mean error, and its root-mean-square error in a change, were: density 1% low and 5% (45 cases); Young's modulus 18% low and 21% (29 cases); index 1% high and 3% (34 cases); dielectric constant κ 3% low and 37% (76 cases); Tauc gap 13% low and 23% (31 cases, and 1 with no value). Over amorphous materials of all sorts, they were 1% high and 2% for 50 bond lengths, and 1% high and 13% for 53 coordination numbers. No formation energy or thermal conductivity was compared. Those cases had ε∞ from VASP's finite field at one k-point, so the index and κ with our DFT code's ε∞ haven't been compared with measurements.", "properties": {"density": {"bar": "met", "least_change_taken_as_resolved": "12%"}, "Young's modulus": {"bar": "missed, with an error in a change of 21% (23% among films), against a bar of 11% and 64% for predicting no change", "least_change_taken_as_resolved": "26%"}, "refractive index": {"bar": "missed, with an error in a change of 4.1% among films, against a bar of 3.5% and 19% for predicting no change", "least_change_taken_as_resolved": "7%"}, "dielectric constant κ": {"bar": "missed, with an error in a change of 37% (45% among films), against a bar of 15% and 90% for predicting no change", "least_change_taken_as_resolved": "57%"}, "mean bond length": {"bar": "missed, with an error in a change of 2.7% among films, against a bar of 2% and 22% for predicting no change", "least_change_taken_as_resolved": "4%"}, "mean coordination number": {"bar": "missed, with an error in a change of 13% (15% among films), against a bar of 10% and 69% for predicting no change", "least_change_taken_as_resolved": "17%"}}}, "atoms_in_the_cell": {"In": 14, "O": 60, "Sn": 11, "Zn": 17}, "density_g_per_cm3": 6.502, "youngs_modulus_gpa": 121.78, "mean_coordination": 5.262, "mean_bond_length_angstrom": 2.088, "formation_energy_ev_per_atom": -1.708, "static_dielectric_constant": 13.998, "refractive_index": 2.165, "bulk_modulus_gpa": 119.203, "shear_modulus_gpa": 45.791, "electronic_dielectric_constant": 4.412, "hse06_gap_between_levels_at_gamma_ev": 2.198, "failures": [], "structure_from_the_learned_potential": {"cubic_cell_side_angstrom": 10.831, "positions_angstrom": {"In": [[4.644, 6.78, 4.29], [9.388, 0.252, 9.848], [4.445, 9.661, 9.338], [4.415, 1.879, 8.49], [10.788, 5.755, 7.897], [10.711, 8.031, 4.095], [0.372, 5.745, 1.173], [8.962, 2.633, 1.718], [1.058, 3.121, 10.645], [10.755, 2.697, 7.126], [9.313, 5.399, 3.992], [0.849, 2.696, 3.77], [3.528, 0.911, 1.544], [7.369, 0.563, 7.304]], "O": [[5.016, 0.012, 2.756], [8.521, 1.648, 3.821], [4.762, 4.775, 3.839], [9.134, 4.28, 7.689], [5.753, 8.269, 4.942], [10.434, 8.944, 2.195], [1.296, 4.301, 7.187], [4.738, 0.592, 10.545], [1.678, 1.282, 0.636], [8.578, 9.831, 8.076], [6.829, 2.748, 7.107], [9.292, 6.578, 0.715], [2.433, 4.666, 0.987], [9.567, 0.873, 0.96], [1.484, 7.244, 8.215], [0.311, 6.137, 3.228], [4.144, 5.992, 9.91], [0.081, 1.869, 9.078], [0.92, 1.32, 5.848], [2.976, 3.076, 9.548], [1.437, 7.359, 0.3], [4.709, 5.086, 7.214], [6.036, 2.39, 4.316], [5.946, 8.123, 9.536], [2.219, 4.096, 4.39], [5.693, 3.123, 9.681], [7.121, 7.323, 7.335], [2.775, 1.591, 3.527], [4.157, 8.298, 7.595], [4.374, 2.863, 1.597], [0.296, 9.986, 10.169], [2.913, 0.171, 8.504], [3.618, 2.564, 6.586], [3.638, 6.891, 2.441], [7.035, 5.598, 9.346], [4.2, 8.811, 0.493], [3.607, 10.771, 5.469], [10.01, 3.57, 4.914], [8.314, 9.279, 10.726], [6.896, 1.97, 1.757], [2.284, 9.986, 2.286], [7.36, 9.664, 2.613], [7.897, 4.455, 2.454], [9.417, 9.396, 5.217], [0.029, 3.57, 1.85], [9.084, 1.503, 6.465], [1.464, 8.94, 5.168], [0.29, 0.621, 3.471], [7.582, 4.851, 5.141], [0.545, 5.032, 9.906], [7.748, 1.467, 9.321], [5.665, 4.977, 1.05], [8.427, 3.781, 10.716], [6.812, 7.297, 1.271], [9.693, 7.481, 8.677], [6.814, 10.668, 5.328], [9.934, 6.647, 6.042], [5.442, 0.059, 7.817], [8.599, 7.367, 3.558], [2.981, 6.446, 5.514]], "Sn": [[2.047, 10.605, 4.168], [7.867, 8.195, 9.102], [7.579, 3.564, 8.866], [4.164, 4.069, 10.791], [5.924, 3.673, 2.676], [8.615, 8.312, 1.68], [6.795, 0.622, 3.431], [5.316, 6.649, 8.233], [8.01, 2.931, 5.409], [3.032, 4.532, 6.192], [7.598, 5.506, 0.567]], "Zn": [[2.426, 0.808, 6.814], [1.512, 0.518, 9.674], [2.549, 8.277, 1.544], [9.861, 0.43, 4.955], [5.626, 9.353, 1.664], [0.313, 10.691, 1.547], [4.204, 1.848, 4.841], [8.138, 5.882, 6.649], [9.631, 8.499, 6.874], [2.434, 7.914, 6.643], [2.231, 6.176, 9.742], [5.078, 9.653, 6.138], [0.434, 8.214, 9.677], [2.919, 5.01, 2.851], [4.87, 6.948, 0.789], [6.401, 1.486, 10.794], [7.577, 8.753, 4.611]]}}, "structure_relaxed_by_dft": {"cubic_cell_side_angstrom": 10.838, "positions_angstrom": {"In": [[4.66, 6.783, 4.291], [9.395, 0.256, 9.854], [4.455, 9.665, 9.344], [4.416, 1.883, 8.488], [10.791, 5.759, 7.902], [10.719, 8.036, 4.102], [0.374, 5.754, 1.17], [8.966, 2.637, 1.716], [1.056, 3.125, 10.65], [10.755, 2.695, 7.131], [9.326, 5.398, 3.994], [0.85, 2.7, 3.767], [3.532, 0.906, 1.543], [7.375, 0.563, 7.308]], "O": [[5.018, 10.838, 2.753], [8.521, 1.656, 3.819], [4.775, 4.78, 3.837], [9.138, 4.284, 7.699], [5.752, 8.287, 4.935], [10.443, 8.952, 2.203], [1.287, 4.307, 7.183], [4.735, 0.591, 10.547], [1.679, 1.293, 0.645], [8.591, 9.843, 8.083], [6.835, 2.756, 7.112], [9.294, 6.58, 0.731], [2.441, 4.674, 0.986], [9.569, 0.876, 0.96], [1.482, 7.253, 8.215], [0.313, 6.145, 3.226], [4.149, 5.993, 9.913], [0.076, 1.87, 9.089], [0.915, 1.316, 5.856], [2.971, 3.073, 9.554], [1.435, 7.362, 0.298], [4.703, 5.079, 7.243], [6.033, 2.389, 4.316], [5.962, 8.136, 9.545], [2.219, 4.097, 4.4], [5.693, 3.126, 9.682], [7.121, 7.329, 7.336], [2.78, 1.596, 3.526], [4.162, 8.301, 7.611], [4.378, 2.858, 1.59], [0.298, 10.001, 10.173], [2.922, 0.166, 8.514], [3.618, 2.567, 6.595], [3.648, 6.903, 2.447], [7.031, 5.6, 9.354], [4.195, 8.814, 0.484], [3.603, 10.775, 5.474], [10.018, 3.569, 4.91], [8.341, 9.278, 10.735], [6.898, 1.971, 1.754], [2.293, 9.992, 2.291], [7.374, 9.676, 2.618], [7.899, 4.46, 2.458], [9.429, 9.399, 5.223], [0.029, 3.58, 1.845], [9.086, 1.505, 6.469], [1.47, 8.945, 5.169], [0.286, 0.625, 3.474], [7.589, 4.858, 5.138], [0.545, 5.038, 9.909], [7.755, 1.472, 9.327], [5.674, 4.973, 1.047], [8.431, 3.788, 10.724], [6.807, 7.311, 1.278], [9.7, 7.48, 8.686], [6.818, 10.685, 5.332], [9.948, 6.649, 6.039], [5.448, 0.058, 7.826], [8.605, 7.367, 3.56], [3.007, 6.449, 5.525]], "Sn": [[2.043, 10.618, 4.167], [7.88, 8.206, 9.104], [7.58, 3.571, 8.876], [4.165, 4.07, 10.793], [5.924, 3.671, 2.671], [8.621, 8.322, 1.687], [6.797, 0.62, 3.428], [5.324, 6.654, 8.243], [8.005, 2.932, 5.408], [3.033, 4.536, 6.201], [7.6, 5.515, 0.571]], "Zn": [[2.417, 0.786, 6.825], [1.526, 0.522, 9.687], [2.548, 8.282, 1.543], [9.859, 0.429, 4.958], [5.627, 9.332, 1.676], [0.316, 10.699, 1.541], [4.201, 1.853, 4.851], [8.143, 5.889, 6.647], [9.643, 8.502, 6.883], [2.44, 7.927, 6.642], [2.238, 6.188, 9.738], [5.083, 9.668, 6.143], [0.436, 8.225, 9.686], [2.921, 5.008, 2.858], [4.858, 6.942, 0.792], [6.402, 1.479, 10.799], [7.585, 8.758, 4.624]]}}, "run_times": ["r²SCAN response to a field in our DFT code, 4 runs (97 to 102 atoms): 26 to 31 s each on one H100."]}